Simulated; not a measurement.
{"formula": "SrVSbO6", "space_group": "P-31c", "property": "band gap", "method": {"name": "HSE06, without phonons or spin–orbit coupling, but for the values that name the coupling", "program": "dft", "known_error": "In our tests on 25 oxides of early transition metals to which it gave 2 to 4 eV, HSE06 missed the measured gap, mostly an edge of absorption, by 0.4 eV on average, and was usually too wide."}, "notes": ["HSE06's band edges were sought on its k-mesh, at points where the ground state's bands lie at or near their edges, and where its own levels pointed to a narrower gap. So a place that symmetry doesn't fix is usually taken from those bands, and is only rough.", "The change that spin–orbit coupling makes to the gap is from HSE06 made self-consistent with it.", "Coordinates of k are in the reciprocal axes of the conventional cell."], "values": {"band_gap_eV": 3.24, "gap_type": "indirect", "valence_top_at": "near k = (0.25, 0.25, 0.42)", "conduction_bottom_at": "Γ", "least_direct_gap_eV": 3.28, "least_direct_gap_at": "Γ", "band_gap_with_spin_orbit_eV": 3.24, "least_direct_gap_with_spin_orbit_eV": 3.27}, "structure": {"cell": {"a": 5.16, "c": 10.686}, "sites": [["Sr", "2b", 0, 0, 0], ["V", "2c", "1/3", "2/3", 0.25], ["Sb", "2d", "2/3", "1/3", 0.25], ["O", "12i", 0.0142, 0.393, 0.149]], "relaxed_in": "r²SCAN", "starting_structure": "a calculated one from the Alexandria database"}, "ground_state": {"method": "r²SCAN", "program": "dft", "energy_above_hull_meV_per_atom": 82, "band_gap_eV": 2.11, "band_gap_with_spin_orbit_eV": 2.11, "magnetic_order": "none"}, "run_times": {"this_property": ["HSE06 single point with band energies, 2 runs (18 atoms): 32 s (32 k-points, bands at 1 k-point) and 45 s (48 k-points, bands at 4 k-points) on 16 vCPUs (AMD EPYC).", "HSE06+SOC single point with band energies (18 atoms, 32 k-points, bands at 1 k-point): 2.2 min on 32 vCPUs (AMD EPYC).", "Together these used 91 vCPU-minutes."]}}